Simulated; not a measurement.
{"property": "binding of a point defect to a dislocation", "host": "GaAs", "host_structure": "zinc-blende", "dislocation": "Frank partial of vacancy type", "burgers_vector": "1/3⟨111⟩, 3.27 Å long", "line": "⟨110⟩", "fault_plane": "{111}", "core": "As core", "form": "a bonding that the learned potential proposed, split or spread over 10 Å", "defect": "Au in place of Ga", "series": ["Substitutes for Ga, and its vacancy, at the Frank partial of vacancy type (As core) in GaAs, by defect", "Au in place of Ga at the dislocations of GaAs, by dislocation"], "definition": "The defect's energy in the perfect crystal less that at its best place found at the core, each over the same cell without it, so that a positive value means attraction. The defect is defined by the atoms added and removed, and may take any shape. The main value has the Fermi level 58% of the way up each method's own gap, which is about as near to the middle as the clean cores stay neutral in both r²SCAN and HSE06, and on each side the charge that HSE06 makes stable there, among those found. The cores' own bands keep their filling.", "cell": "A periodic cell of 616 atoms, 16.0 Å long along the line, has two straight dislocations of opposite sign, joined by a ribbon of intrinsic stacking fault. Each lies 18 Å from the nearest other, and the cell was strained to cancel its mean stress, except along the line. The two cores are chemically unlike, and can carry opposite charges, which shifts each one's electrostatic potential. One dislocation takes the defect.", "method": "Plane-wave PAW DFT in our DFT code, at 0 K, with no vibrations or spin–orbit coupling. Every run has a cutoff of 330 eV (the middle of its fade, and below the program's default for many elements), with our DFT code's larger frozen core for As, and Gaussian smearing of 0.01 eV. r²SCAN relaxed the structures, at its own lattice. The values in HSE06 and a dielectric-dependent r²SCAN hybrid (8.6% exact exchange, which is 1/ε∞ in r²SCAN) are single points on those. Each supercell's energy follows our DFT code's search for lower electronic states, magnetic ones included. The reference is a perfect supercell of 576 atoms with the same length along the line. Forces are under 0.02 eV/Å, at the k-point (¼, ¼, ¼). Charged cells have Kumagai and Oba's correction, with r²SCAN's static permittivity (a mean of 13.7), and the two cells are aligned by the potential at the atoms farthest from the cores. A charge counts only where our own test finds its carriers bound to the defect, and not spread through the cell or along a core. A carrier that only a hybrid's own relaxation would trap is missed.", "search": "At the core the learned potential PET-MAD made 63 relaxations, from unlike sites and from random leaps. At each charge of the main search another learned potential relaxed 43 starts. DFT relaxed 51 structures: the lowest of those and some sites picked for their strain or bonding, and at other charges its own lowest and some with a bond opened, and some in or beside the form in which the clean core traps a pair of carriers. The perfect crystal was searched likewise, with 9 in DFT.", "known_errors": "This kind of calculation missed its small check against measurements. In Si, r²SCAN binds neutral O 44% and neutral B 90% more strongly than measured, and neutral Au 53% more weakly, though measurements average over sites. A weaker check of sites, mostly against images of nitride alloys, passed with 9 of 10: in eight cases in GaN, AlN and diamond (four from one experiment) r²SCAN puts the solute on the observed side of the core, as its size alone would, and in GaN it picks the dislocation that gathers more Al, but not the one that gathers more Mg. Binding energies in other hosts, and the charge levels, are unchecked. In 15 repeats, a cell with 1.8 times the atoms changed r²SCAN's binding by 0.025 eV (3%) on average, and by up to 0.08 eV (20%) for a charged dopant in GaAs. In 5, a longer line changed it by 0.016 eV (1%) on average. In 29 random cases, two searches from different seeds, one twice as wide and neither with exchanges of atoms, gave main values within 0.05 eV in 25. For a vacancy and an interstitial in SiC they differed by 0.6 and 0.7 eV (19 and 66%). In 6 cases the energy at some charge differed by over 0.1 eV, so the other charges and the levels are less sure. On 67 bindings in 14 semiconductors, r²SCAN in VASP differed by 0.024 eV (2%) on average, and at most by 0.18 eV (43%), for Cu in InP. That leaves out five in which VASP ended in another spin state, and those in which it gave no value. In 58 tests of r²SCAN, PBEsol and RPBE on small cells, these settings gave forces within 0.5% of those at 600 eV with the default cores.", "doubts": ["Some of these results are doubtful; see the notes after them."], "charge": {"at_the_core": 0, "in_the_perfect_crystal": -2}, "binding_energy_eV": {"r²SCAN": 1.75, "HSE06": 1.81, "dielectric-dependent r²SCAN hybrid": 1.75}, "agreement": "All find attraction. They span 0.06 eV, or 3% of their mean size.", "by_charge": {"+3": {"r²SCAN at the core": "not calculated", "r²SCAN in the perfect crystal": "leaves holes in a band"}, "+2": {"r²SCAN at the core": "4 As at 2.46–3.04 Å, 0.0 μB, but not stable while the clean core is neutral, so the core itself may hold these carriers", "r²SCAN in the perfect crystal": "4 As at 2.50 Å, 0.0 μB, and metastable, as freeing carriers to a band gains 0.08 eV"}, "+1": {"r²SCAN at the core": "3 As at 2.46–2.51 Å, 1.0 μB, but not stable while the clean core is neutral, so the core itself may hold these carriers", "r²SCAN in the perfect crystal": "4 As at 2.49–2.52 Å, 1.0 μB"}, "0": {"r²SCAN at the core": "4 As at 2.44–3.03 Å, 0.0 μB", "r²SCAN in the perfect crystal": "4 As at 2.49–2.51 Å, 0.0 μB", "binding_eV": {"r²SCAN": 2.02, "HSE06": 2.33}}, "−1": {"r²SCAN at the core": "3 As at 2.44–2.54 Å, 1.0 μB", "r²SCAN in the perfect crystal": "4 As at 2.49–2.51 Å, 1.0 μB", "binding_eV": {"r²SCAN": 1.29}}, "−2": {"r²SCAN at the core": "4 As at 2.53–2.64 Å, 0.0 μB", "r²SCAN in the perfect crystal": "4 As at 2.49 Å, 0.0 μB", "binding_eV": {"r²SCAN": 1.08, "HSE06": 1.1}}}, "charge_levels": {"about": "Transitions between the charges that count, in eV above the perfect crystal's valence edge, so with no shallow, hydrogen-like ones. HSE06 has only the charges that r²SCAN makes stable, or nearly so, in or near its gap, at the core or in the crystal. The core's are given only within the window in which the clean core stays neutral, as judged by the clean array's bands and by opening or forming a bond to trap two carriers, with like trials of one. Here it's narrowed by a deeper trap, which separate runs found by relaxing a guest's charged form without the guest.", "r²SCAN": {"crystal's_gap": 0.96, "in_the_perfect_crystal": {"+1/0": 0.02, "0/−1": 0.27, "−1/−2": 0.57}, "window": [0.5, 0.77], "at_the_core": "none found", "binding_eV_with_the_Fermi_level_at_the_window's_ends": [1.79, 1.32]}, "HSE06": {"crystal's_gap": 1.36, "in_the_perfect_crystal": {"+1/0": 0.02, "0/−1": 0.36, "−1/−2": 0.7}, "window": [0.74, 1.06], "at_the_core": "none found", "binding_eV_with_the_Fermi_level_at_the_window's_ends": [1.91, 1.27]}}, "by_place": {"about": "r²SCAN's binding at each unlike place that it relaxed, with the charge 0 there and in the perfect crystal.", "columns": ["x from the core's middle (Å)", "y", "the clean site's volume (% over the crystal's)", "nearest atoms", "binding (eV)"], "rows": [[-0.7, 0.1, 2.6, "4 As at 2.44–3.03 Å", 2.02], [-0.7, 0.2, 2.6, "3 As at 2.46–2.50 Å", 1.82], [-0.2, 1.6, 2.6, "4 As at 2.46–2.82 Å", 1.73], [-0.2, 1.5, 2.6, "5 As at 2.49–3.10 Å", 1.64], [-0.7, 0.2, 2.6, "4 As at 2.46–3.07 Å", 1.52], [-0.9, 1.4, 2.6, "4 As at 2.51–2.95 Å", 1.43], [-0.7, 0.0, 2.6, "4 As at 2.42–3.00 Å", 1.41], [1.3, -3.5, 5.2, "4 As at 2.48–2.51 Å", 1.34], [-3.1, -2.4, 16.5, "4 As at 2.57–2.62 Å", 0.84], [2.8, -0.8, -5.8, "5 As + 1 Ga at 2.56–2.82 Å", 0.65], [10.6, 9.1, -0.2, "4 As at 2.49–2.50 Å", 0.05, "between the dislocations"]]}, "structures_in_r²SCAN": {"about": "Of the main states. Atoms are given in Å from the guest, with z along the line, and at the core y normal to {111}. The crystal's nearest neighbours are 2.45 Å apart. A Löwdin charge depends on its basis, and suits only a comparison of the two places.", "clean_core": {"period_ang": 8.02, "in_8.02_ang_of_line": {"rings_of_3_4_5_or_7_atoms": {"5": 7, "7": 7}, "atoms_without_their_four_usual_neighbours": {"As bonded to 1 As and 2 Ga": 1, "As bonded to 1 As and 3 Ga": 5, "As bonded to 3 Ga": 1}}, "shortest_and_longest_bonds_ang": {"Ga–As": [2.4, 2.64], "As–As": [2.52, 2.53]}, "least_and_greatest_bond_angle_deg": [88, 135]}, "at_the_core": {"ang_from_the_core's_middle": 0.7, "side": "away from the extra half-plane (stretched)", "clean_site's_Voronoi_volume_percent_over_the_crystal's": 2.6, "clean_site's_neighbours": {"As": 4}, "electron's_potential_energy_at_the_clean_site_over_the_far_atoms'_eV": -0.0, "nearest_atoms": "4 As at 2.44–3.03 Å", "ang_off_its_site": 1.53, "host_atoms_that_moved_over_0.3_bonds": 3, "Lowdin_charge_e": 0.53, "moment_added_to_the_cell_muB": 0.0, "atoms": ["Au 0.00 0.00 0.00", "As 1.98 -1.24 0.72", "As -2.42 -0.31 -0.17", "As 0.75 1.45 -1.95", "As 0.60 2.10 2.10", "Ga -2.61 -2.77 -0.22", "Ga -3.38 0.70 1.84", "Ga 0.29 0.48 3.91", "As 1.98 -1.27 3.20", "Ga 1.90 -3.55 -0.06", "Ga 0.30 0.29 -4.02", "Ga -3.47 0.59 -2.20", "As -0.44 -4.05 -0.83", "Ga -0.78 3.29 -2.44", "Ga 4.27 -0.67 0.03", "Ga 3.05 2.45 1.92"]}, "in_the_perfect_crystal": {"nearest_atoms": "4 As at 2.49 Å", "ang_off_its_site": 0.01, "host_atoms_that_moved_over_0.3_bonds": 0, "Lowdin_charge_e": 0.64, "moment_added_to_the_cell_muB": 0.0, "charge_correction_eV": 0.22, "atoms": ["Au 0.00 0.00 0.00", "As 0.01 2.49 0.00", "As -2.34 -0.84 0.00", "As 1.18 -0.84 -2.02", "As 1.18 -0.84 2.02", "Ga 0.05 -0.04 3.99", "Ga 0.05 -0.04 -3.99", "Ga -1.12 3.29 1.96", "Ga -3.48 -0.04 -1.97", "Ga -3.48 -0.04 1.97", "Ga -1.12 3.29 -1.97", "Ga 2.27 3.29 0.00", "Ga -2.34 -3.24 0.00", "Ga 3.45 -0.04 2.03", "Ga 1.19 -3.24 2.03", "Ga 1.19 -3.24 -2.04", "Ga 3.45 -0.04 -2.04"]}}, "notes_on_the_results": {"doubts": ["With the guest replaced by Ga again, the dislocation relaxed up to 1.09 eV below the clean cell in r²SCAN. In every method such a fall is taken off the binding of each state whose core has changed in that way, which for the main one is 0.13 eV in r²SCAN, 0.16 eV in HSE06 and 0.14 eV in the dielectric-dependent r²SCAN hybrid. A state that is only about halfway there is unsure by the whole fall, and a level includes any difference between its two charges' falls.", "Atoms over two bonds from the defect moved by up to 1.2 Å, so the core has shifted or been rebuilt, and the value holds for one defect in each 16 Å of line."]}, "run_times": ["r²SCAN relaxation of the host alone in the dipole's cell, with a search for lower electronic states, in our DFT code (616 atoms): 56 s on one H200.", "a search of a defect's sites and shapes, with the learned potential PET-MAD, 2 runs (576 to 616 atoms): 164 to 203 s each on 16 vCPUs (Intel Xeon).", "r²SCAN relaxation of the defect in the dipole's cell, with a search for lower electronic states, in our DFT code, 51 runs (616 atoms): 69 to 437 s each on one H100.", "relaxations with a learned potential, and not DFT, 11 runs (576 to 616 atoms): 4 to 9 s each on one shared H100.", "r²SCAN relaxation of the host after the guest has left, in the dipole's cell, with a search for lower electronic states, in our DFT code, 10 runs (616 atoms): 64 to 105 s each on one H100.", "HSE06 single point of the defect in the dipole's cell, with a search for lower electronic states, in our DFT code, 4 runs (616 atoms): 136 to 143 s each on one H100.", "HSE06 single point of the host alone in the dipole's cell, with a search for lower electronic states, in our DFT code (616 atoms): 108 s on one H200.", "HSE06 single point of the host after the guest has left, in the dipole's cell, with a search for lower electronic states, in our DFT code, 2 runs (616 atoms): 121 to 125 s each on one H100.", "r²SCAN relaxation of carriers that the clean core traps, in the dipole's cell, with a search for lower electronic states, in our DFT code, 2 runs (616 atoms): 76 to 83 s each on one H200.", "HSE06 single point of carriers that the clean core traps, in the dipole's cell, with a search for lower electronic states, in our DFT code (616 atoms): 102 s on one H200.", "r²SCAN relaxation of carriers that the clean core traps, in the dipole's cell, with a search for lower electronic states, in our DFT code, 6 runs (616 atoms): 65 to 167 s each on one H100.", "HSE06 single point of carriers that the clean core traps, in the dipole's cell, with a search for lower electronic states, in our DFT code, 2 runs (616 atoms): 119 to 142 s each on one H100.", "dielectric-dependent r²SCAN hybrid single point of the defect in the dipole's cell, with a search for lower electronic states, in our DFT code (616 atoms): 182 s on one H100.", "dielectric-dependent r²SCAN hybrid single point of the host alone in the dipole's cell, with a search for lower electronic states, in our DFT code (616 atoms): 134 s on one H200.", "dielectric-dependent r²SCAN hybrid single point of the host after the guest has left, in the dipole's cell, with a search for lower electronic states, in our DFT code (616 atoms): 157 s on one H100.", "r²SCAN relaxation of the host alone in the perfect supercell, with a search for lower electronic states, in our DFT code (576 atoms): 41 s on one H100.", "r²SCAN relaxation of the defect in the perfect supercell, with a search for lower electronic states, in our DFT code, 9 runs (576 atoms): 65 to 226 s each on one H100.", "HSE06 single point of the defect in the perfect supercell, with a search for lower electronic states, in our DFT code, 5 runs (576 atoms): 120 to 386 s each on one H100.", "HSE06 single point of the host alone in the perfect supercell, with a search for lower electronic states, in our DFT code (576 atoms): 87 s on one H200.", "dielectric-dependent r²SCAN hybrid single point of the defect in the perfect supercell, with a search for lower electronic states, in our DFT code (576 atoms): 138 s on one H100.", "dielectric-dependent r²SCAN hybrid single point of the host alone in the perfect supercell, with a search for lower electronic states, in our DFT code (576 atoms): 114 s on one H200."]}